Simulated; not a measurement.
{"formula": "PrNHCl", "space_group": "P6_3mc", "property": "Bader charges", "method": {"name": "r²SCAN, with Bader's analysis of the density", "program": "our DFT code", "known_error": "In our tests on ten compounds of lanthanides with 4f in the core, our DFT code's charge on the lanthanide was 0.03 to 0.08 e higher than VASP's, and no other element's differed by more."}, "notes": ["A Bader charge is not an oxidation state: in a salt it's usually smaller, and in an alloy it also counts how the atoms share the space.", "Our own script averages the atoms' charges, and gives any maximum of the density on a bond between two like atoms of a non-metal or metalloid to those atoms.", "The remaining notes are on the crystal's structure and ground state.", "Pr is calculated as trivalent, with its 4f electrons held in the core, so their moment and levels are left out. Its PAW file is pslibrary's, regenerated with an added f projector that was set by agreement with VASP.", "The gap in r²SCAN is usually too narrow, but the 4f levels that are left out, above all Pr's and Tb's, can really lie inside a wide gap, and make the real one narrower still."], "values": {"mean_charges_e": {"Pr": 2.07, "N": -1.62, "H": 0.35, "Cl": -0.8}, "mean_basin_volumes_Å3": {"Pr": 19.6, "N": 18.6, "H": 3.7, "Cl": 30.4}}, "structure": {"cell": {"a": 4.039, "c": 10.238}, "sites": [["Pr", "2b", "1/3", "2/3", 0], ["N", "2a", 0, 0, 0.0574], ["H", "2a", 0, 0, 0.1575], ["Cl", "2b", "1/3", "2/3", 0.3063]], "relaxed_in": "r²SCAN", "starting_structure": "a calculated one, made by putting other elements into a structure from the Materials Project or the Crystallography Open Database and relaxing it with the learned potential PET-OMat"}, "ground_state": {"method": "r²SCAN", "program": "our DFT code", "energy_above_hull_meV_per_atom": 0, "magnetic_order_without_4f_moments": "none"}, "run_times": {"this_property": ["Our DFT code, r²SCAN single point with Bader charges (8 atoms, 324 k-points): 12 s on 4 vCPUs (Intel Xeon)."]}}